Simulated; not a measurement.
{"formula": "Sc2MgMnC", "space_group": "P4/mmm", "property": "magnetocrystalline anisotropy and orbital moments", "method": {"name": "r²SCAN with spin–orbit coupling, in the projected form, by second variation, summed by tetrahedra", "program": "dft", "known_error": "On 20 ferromagnetic metals in our tests, given their measured structures and orders, it had the measured easy direction for 16 and the anisotropy constant within a factor of two for 10, but another order can reverse its sign. r²SCAN has no unique form for spins that can tilt. On 60 random magnets with small cells, in the DFT code but with smearing, older PAW data and coarser k-meshes, the spin–orbit part in its multicollinear form, which we trust less, differed from the projected form's by a median of 21%, and had the other sign for 6. In the projected form, second variation came within 10% of self-consistent runs for 56 of the 58 of those that had both."}, "notes": ["In the calculated order, spins are opposed in all of the Mn–Mn pairs at 3.99 Å and in none at 4.62 Å. The real crystal's pattern can be another.", "The anisotropy is for 0 K, and includes the dipolar energy. We haven't tested the orbital moments against measurements.", "The remaining notes are on the crystal's structure and ground state.", "r²SCAN can give a metal moments that are too large, or that the real one lacks, and can choose the wrong order."], "structure": {"cell": {"a": 4.616, "c": 3.992}, "sites": [["Sc", "2e", 0, 0.5, 0.5], ["Mg", "1a", 0, 0, 0], ["Mn", "1c", 0.5, 0.5, 0], ["C", "1d", 0.5, 0.5, 0.5]], "relaxed_in": "r²SCAN", "starting_structure": "a calculated one from the Alexandria database"}, "values": {"anisotropy_constant_MJ_per_m3": -0.16, "anisotropy_energy_meV_per_magnetic_atom": -0.083, "easy_plane_at_right_angles_to": "c", "direction_is_clear_of_the_k_point_error": true, "orbital_moments_μB": {"spins along c": {"Mn": 0.018}, "spins along a": {"Mn": 0.004}}}, "ground_state": {"method": "r²SCAN", "program": "dft", "energy_above_hull_meV_per_atom": 23, "magnetic_order": "antiferromagnetic"}, "notes_on_the_results": {"notes": ["Spin–orbit coupling is added to the collinear state by second variation. In r²SCAN the spin moments within atomic spheres are Mg ±0.09, Mn ±2.99 μB.", "The spins lie in the plane at right angles to c. Along c they cost 0.083 meV per magnetic atom more, so K = −0.156 MJ/m³, to within about 0.012 from the k-points and how they are summed.", "In meV per magnetic atom, the energy along a less that along c is made of −0.061 from spin–orbit coupling in second variation with smearing, +0.012 from removing the smearing and −0.034 from the dipolar fields between the atoms (without a sample's shape). Half the change in each element's spin–orbit energy is Sc +0.015, Mg −0.004, Mn −0.075, C +0.002. That splits what two elements cause together equally between them, and would add up to the first part if second order were exact.", "Orbital moments are means over a site's atoms, projected on orthogonalised (Löwdin) atomic orbitals, in second variation, and positive where parallel to the atom's spin.", "The dipolar part is summed over the spin density of the run without spin–orbit coupling. It leaves out each atom's field on itself, taking an atom to be all the points that lie nearest to it. With touching spheres as the atoms, it would be −0.059 meV per magnetic atom, in place of −0.034.", "In its projected form, r²SCAN sees the spin density only along the direction that is being tested, so a tilt of the spins away from that direction has no exchange field.", "The finest k-mesh has 1,728 points. The directions' energies are summed on it by tetrahedra, which have no smearing but converge more slowly with the k-mesh. The density, the spin and orbital moments and the elements' shares have a Gaussian smearing of 0.1 eV. The PAW data and the cutoff, of 528 eV, are the defaults of the DFT code."]}, "run_times": {"this_property": ["r²SCAN single point (10 atoms, 216 k-points, spin-polarised): 22 s on 4 vCPUs (Intel Xeon).", "NumPy and SciPy, dipolar sum over the spin density: 8 s on 4 vCPUs (Intel Xeon).", "r²SCAN single point with force-theorem magnetic anisotropy, continued from the converged state (10 atoms, 216 k-points, 1,728-point k-mesh for the non-self-consistent bands, spin-polarised): 2.5 min on 4 vCPUs (Intel Xeon).", "Together these used 12 vCPU-minutes."]}}